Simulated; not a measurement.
{"formula": "C14H12BClN2O2", "space_group": "C2/m", "property": "band gap", "method": {"name": "HSE06, without phonons or spin–orbit coupling, but for the values that name the coupling", "program": "dft", "known_error": ""}, "notes": ["HSE06's band edges were sought on its k-mesh, at points where the ground state's bands lie at or near their edges, and where its own levels pointed to a narrower gap. So a place that symmetry doesn't fix is usually taken from those bands, and is only rough.", "Coordinates of k are in the reciprocal axes of the conventional cell."], "caution": "The crystal's structure or ground state is in some doubt; see the notes after the results.", "structure": {"cell": {"a": 11.872, "b": 11.516, "c": 9.467, "beta": 97.77}, "sites": [["C", "4i", 0.0767, 0, 0.2232], ["C", "4i", 0.1254, 0, 0.0941], ["C", "4i", 0.2948, 0, 0.5604], ["C", "4i", 0.3789, 0, 0.2989], ["C", "8j", 0.0534, 0.1082, 0.2826], ["C", "8j", 0.0787, 0.2081, 0.2149], ["C", "8j", 0.1265, 0.1991, 0.0873], ["C", "8j", 0.1418, 0.3946, 0.638], ["C", "8j", 0.1833, 0.3962, 0.5077], ["H", "8j", 0.0151, 0.1108, 0.3803], ["H", "8j", 0.0634, 0.2933, 0.2562], ["H", "8j", 0.1287, 0.3131, 0.6909], ["H", "8j", 0.1458, 0.2775, 0.0315], ["H", "8j", 0.1999, 0.3147, 0.4572], ["H", "8j", 0.196, 0.099, 0.8588], ["B", "4i", 0.2453, 0, 0.7061], ["O", "8j", 0.224, 0.1046, 0.7646], ["N", "8j", 0.1491, 0.0997, 0.0281], ["Cl", "4i", 0.4314, 0, 0.1357]], "relaxed_in": "r²SCAN+rVV10", "starting_structure": "a measured one from the Crystallography Open Database"}, "values": {"band_gap_eV": 3.71, "gap_type": "indirect, but nearly direct", "valence_top_at": "zone-boundary point k = (0.5, 0.5, 0)", "conduction_bottom_at": "zone-boundary point k = (0.5, 0.5, −0.5)", "least_direct_gap_eV": 3.73, "least_direct_gap_at": "near k = (0.33, 0.6, −0.25)", "band_gap_with_spin_orbit_eV": 3.71}, "ground_state": {"method": "r²SCAN+rVV10", "program": "dft", "energy_above_hull_meV_per_atom": 247, "band_gap_eV": 2.94, "magnetic_order": "none"}, "notes_on_the_results": {"notes": ["Spin–orbit coupling doesn't change the gap in r²SCAN on this structure, and so is taken not to change HSE06's.", "The remaining notes are on the crystal's structure and ground state.", "Its volume ends 8% smaller and its cell's a ends 6% shorter than in the measured structure from which it began. The calculation leaves out thermal and zero-point expansion."]}, "run_times": {"this_property": ["HSE06 single point with band energies (64 atoms, 18 k-points, bands at 6 k-points): 58 s on 32 vCPUs (Intel Xeon).", "r²SCAN single point, 2 runs (64 atoms): 10 s (18 k-points) and 11 s (75 k-points) on 16 vCPUs.", "r²SCAN single point with band energies, 2 runs (64 atoms, 18 k-points): 28 s (bands at 60 k-points) and 32 s (bands at 61 k-points) on 16 vCPUs (Intel Xeon).", "r²SCAN+SOC single point with band energies (64 atoms, 18 k-points, with a search for the band edges over many further k-points): 17 s on 16 vCPUs (AMD EPYC).", "Together these used 57 vCPU-minutes.", "Of these, the runs added for a study of the band edges with spin–orbit coupling (methods run: r²SCAN, r²SCAN+SOC) used 26 vCPU-minutes.", "A calculation may also rest on runs that weren't added for it."]}}